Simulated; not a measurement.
{"series": "Permittivity and gap: rutile TiO₂ with 2 In for Ti and 2 M for Ti in 8 formula units, in the lowest arrangement found, stress-free", "what_changes": "M", "about": "These values are gathered from the members' own records, and the series may have further members that aren't given here. A pair of members is compared in the methods that have both. The methods disagree on it if two put it in opposite orders, each by more than any stated margin, and it's otherwise too close to tell if one is within that margin. Signs are counted likewise. A percentage is null where the mean size is within the margin. Agreement between methods doesn't show that they're right.", "quantities": [{"quantity": "1000 over the mean static permittivity"}, {"quantity": "the permittivity between fields of ±1 MV/cm along the most polarisable axis", "methods_and_checks": ["DFT in VASP at 0 K, in small ordered cells, from structures that the learned potential PET-MAD proposed. Each functional has its own relaxations. Of the checks against measurements that bear on such cells, r²SCAN+rVV10 passed none and missed 1, as the members' records say. A doped cell is one arrangement in one shape of cell, either of which can decide the sign of a change."], "agreement": {"margin": 5.8, "all methods": {"on_each_pair's_order": {"agree": 1, "disagree": 0}}}}, {"quantity": "the gap, in eV", "methods_and_checks": ["DFT in VASP at 0 K, in small ordered cells, from structures that the learned potential PET-MAD proposed. Each functional has its own relaxations, but for the hybrids and any G₀W₀, which are on the r²SCAN+rVV10 structures. Of the checks against measurements that bear on such cells, HSE06 passed 1 and missed none, as the members' records say. A doped cell is one arrangement in one shape of cell, either of which can decide the sign of a change."], "agreement": {"margin": 0.02, "all methods": {"on_each_pair's_order": {"agree": 1, "disagree": 0}}}}]}